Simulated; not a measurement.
{"formula": "Sr2Ir2O7", "space_group": "Fd-3m", "property": "magnetic moments under pressure", "method": {"name": "r²SCAN, from cells of slightly less and more volume with the shape and atoms relaxed, at 0 K", "program": "dft", "known_error": "In our tests of r²SCAN on three strongly magnetic metals, the net moment's fall with pressure was within 12% of the measured one in two of them, but three times too small in YFe₂, and in 29 crystals whose d ln m/d ln V was 1 or more, another meta-GGA found no magnetic order in half, and typically differed by a factor of two in the rest."}, "notes": ["The values leave out spin–orbit coupling.", "The remaining notes are on the crystal's structure and ground state.", "Without a U, r²SCAN can turn an insulating oxide or halide with moments into a metal.", "r²SCAN can give a metal moments that are too large, or that the real one lacks, and can choose the wrong order."], "caution": "The crystal's structure or ground state is in some doubt; see the notes after the results.", "structure": {"origin_choice": 2, "cell": {"a": 10.43}, "sites": [["Sr", "16c", 0, 0, 0], ["Ir", "16d", 0.5, 0.5, 0.5], ["O", "8a", 0.125, 0.125, 0.125], ["O", "48f", 0.433, 0.125, 0.125]], "relaxed_in": "r²SCAN", "starting_structure": "a calculated one from the Alexandria database"}, "values": {"log_moment_slope_with_log_volume": 0.95, "hydrostatic_bulk_modulus_GPa": 173}, "ground_state": {"method": "r²SCAN", "program": "dft", "energy_above_hull_meV_per_atom": 70, "magnetic_order": "ferromagnetic"}, "notes_on_the_results": {"notes": ["With 2% less and more volume (steps of 0.02 in ln V), and the shape and atoms relaxed, in the same magnetic order, the pressure changes by +3.61 and −3.30 GPa, which is a bulk modulus of 173 GPa.", "The integral of the spin density's size, which is 0.09 μB per atom, changes by −1.82% when squeezed and by +1.98% when stretched, so d ln m/d ln V is 0.95. The net moment changes by −0.018 and +0.020 μB per formula unit.", "The remaining notes are on the crystal's structure and ground state.", "The crystal lies 70 meV per atom above another structure of this formula, one built by analogy with a form of Sr₂Sb₂O₇, in space group Imma.", "Spin–orbit coupling takes the ground state's density of states at the Fermi level from 0.55 to 0.39 per eV per atom. So large a change may come from a sharp peak, and is then unreliable."]}, "run_times": {"this_property": ["r²SCAN relaxation in a fixed cell, 3 runs (22 atoms, 7×7×7 k-mesh, spin-polarised, 3 steps): 25 to 28 s each on 16 vCPUs (AMD EPYC), summing to 79 s."]}}